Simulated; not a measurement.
{"material": "amorphous Ge₃₁Sb₁₁S₅₈", "nominal_atomic_percent": {"Ge": 31.0, "S": 58.0, "Sb": 11.0}, "how_its_cells_were_made": "A learned potential (a NEP) cooled 6 melts of about 100 atoms (starting temperature 1200 K) at 0.7 K/ps, under 0.3 GPa, and another, PET-MAD, annealed them. VASP, in r²SCAN+rVV10 without spin, then relaxed each glass's atoms and volume at 0 K. The melts were cooled under a load, which was chosen to bring six trial glasses near their measured densities. So fast a quench leaves more disorder than a real glass has, and the composition may really crystallise or unmix.", "cell": "Number 6 of 6. One cell's values scatter about the glass's.", "atoms_in_the_cell": {"Ge": 32, "S": 60, "Sb": 12}, "structure": {"method": "A learned potential's quench, last relaxed in r²SCAN+rVV10 by our DFT code.", "cubic_cell_side_angstrom": 13.86, "positions_angstrom": {"Ge": [[10.81, 2.03, 10.66], [12.26, 8.99, 6.13], [8.77, 7.61, 7.45], [12.76, 0.35, 7.18], [2.74, 2.96, 12.13], [8.43, 4.24, 8.39], [5.78, 10.06, 1.45], [8.05, 3.17, 5.12], [12.04, 4.39, 6.35], [5.84, 1.04, 9.54], [13.24, 6.32, 3.31], [2.79, 8.81, 6.77], [4.48, 11.76, 9.99], [4.81, 13.76, 6.76], [1.1, 2.39, 5.65], [2.56, 8.22, 3.48], [1.66, 12.23, 8.19], [9.09, 10.72, 6.88], [11.22, 12.89, 5.09], [6.48, 3.33, 11.79], [0.97, 0.94, 0.82], [6.62, 5.71, 9.41], [0.89, 6.51, 11.84], [1.85, 5.56, 8.18], [13.32, 1.9, 11.62], [8.29, 0.68, 4.28], [10.47, 9.5, 11.59], [2.66, 4.55, 1.46], [6.16, 12.37, 4.05], [4.37, 6.17, 8.2], [10.3, 12.31, 10.24], [3.98, 4.54, 5.13]], "S": [[13.01, 10.14, 0.16], [10.45, 2.87, 12.81], [4.19, 8.45, 8.46], [0.27, 8.06, 10.39], [10.73, 7.82, 1.14], [10.47, 7.31, 11.56], [10.56, 3.02, 5.11], [10.56, 13.84, 7.0], [2.57, 0.25, 7.54], [1.82, 11.44, 2.43], [2.18, 13.63, 13.22], [1.55, 7.41, 13.75], [11.82, 4.95, 1.84], [10.7, 8.66, 7.93], [5.29, 11.72, 7.98], [13.37, 2.47, 7.51], [2.28, 11.38, 10.14], [7.87, 2.39, 7.32], [0.2, 2.77, 13.7], [7.85, 8.93, 5.96], [7.64, 7.7, 9.33], [1.45, 10.65, 6.63], [4.83, 2.65, 4.29], [4.94, 12.03, 0.75], [5.2, 10.08, 11.28], [4.09, 8.92, 4.97], [4.68, 5.32, 0.62], [10.7, 10.7, 5.01], [13.39, 13.42, 5.16], [12.87, 13.65, 0.93], [10.41, 4.08, 9.46], [8.65, 10.53, 10.63], [10.63, 12.81, 12.61], [13.42, 12.89, 8.82], [7.66, 12.76, 5.7], [4.14, 12.57, 4.75], [8.32, 6.04, 3.05], [11.41, 7.17, 4.75], [9.09, 5.58, 6.67], [13.56, 4.19, 4.49], [13.04, 5.11, 11.76], [3.98, 8.76, 1.49], [6.85, 0.1, 2.63], [6.88, 10.36, 3.32], [5.08, 13.48, 11.26], [4.7, 3.0, 10.48], [7.27, 9.29, 13.84], [1.3, 7.16, 6.49], [1.74, 1.24, 2.83], [6.68, 2.92, 0.08], [5.48, 5.75, 6.2], [2.66, 3.72, 6.82], [2.78, 5.44, 11.27], [7.78, 1.83, 10.8], [10.25, 13.7, 3.29], [6.89, 5.5, 11.64], [11.93, 10.59, 10.36], [1.42, 2.05, 10.5], [9.2, 2.83, 2.03], [2.76, 5.62, 3.59]], "Sb": [[13.18, 13.0, 12.32], [3.93, 7.06, 13.02], [9.51, 8.15, 3.27], [10.53, 10.4, 0.23], [12.18, 6.54, 9.91], [8.73, 1.46, 13.77], [13.28, 11.39, 2.2], [2.67, 11.2, 0.13], [11.62, 2.66, 2.89], [9.5, 5.39, 0.99], [3.96, 2.2, 2.06], [6.92, 11.38, 12.4]]}}, "density": {"method": "The volume that VASP's r²SCAN+rVV10 gave after the learned potential's quench.", "known_error": "It was about 4% under the measured density in 32 chalcogenide glasses and films.", "g_per_cm3": 3.56}, "thermal_conductivity": {"method": "Calculated by the harmonic theory of Allen and Feldman, in r²SCAN+rVV10 without spin, by our plane-wave PAW DFT code. That relaxed the cell's atoms again at its volume, to 0.003 eV/Å, and found its force constants by perturbation theory, at 300 eV and Γ. They were interpolated to 4×4×4 wavevectors, with the long-ranged forces of the Born charges. A mode's diffusivity sums its couplings to the others by the heat flux, and we gave that sum's delta function a Gaussian's standard deviation of 0.52 meV, which is four spacings of the lower half of the modes. The modes have Bose–Einstein statistics, and the structure is frozen at every temperature. Anharmonicity, the long free paths of sound waves, any electrons' heat and a film's interfaces are left out.", "known_error": "It usually reads low, and it failed its check on changes. For about 35 chalcogenide glasses and films at room temperature, it gave a median of about 0.75 of the measured value, and 0.6 to 1.15 for eight in ten. Most bulk selenides read about 0.7, as did Ge₂Sb₂Te₅, the best-measured film, while one laboratory's films and two Te-rich glasses mostly read high. It followed the changes among bulk Ge–Ga–Se glasses, but among like tellurides it did worse than assuming none. Other temperatures are unchecked, and many such glasses soften or crystallise below 600 K.", "cautions": ["Some of these results are doubtful; see the notes after them."], "at_300_k_w_per_m_k": 0.212, "along_x_y_and_z_at_300_k_w_per_m_k": [0.2, 0.234, 0.201], "by_temperature_w_per_m_k": {"100 K": 0.174, "150 K": 0.193, "200 K": 0.203, "250 K": 0.209, "300 K": 0.212, "400 K": 0.215, "500 K": 0.217, "600 K": 0.218}, "notes_on_the_results": {"cautions": ["In this cell, some interpolated modes away from Γ are imaginary, and are left out."]}}, "dielectric_response": {"method": "Perturbation theory in r²SCAN+rVV10 by our DFT code, on one shifted k-point, with the ions' part from the harmonic modes at Γ. One soft mode can dominate that part in a cell.", "known_error": "These weren't checked against measurements, and defect levels in a quenched cell's gap can inflate them. In 99 chalcogenide cells the electronic constant was a median 6% above that of a method in VASP, and the static one 9%.", "electronic_dielectric_constant": 7.38, "static_dielectric_constant": 29.8, "mean_born_charges_e": {"Ge": 2.44, "S": -1.87, "Sb": 2.86}}, "run_times": ["r²SCAN+rVV10 relaxation, perturbation theory with a field and Allen–Feldman sums in our DFT code (104 atoms): 562 s on 16 vCPUs (AMD EPYC)."]}